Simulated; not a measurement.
{"formula": "Li2PbNpSe4", "space_group": "P2/m", "property": "band gap", "method": {"name": "HSE06, without phonons or spin–orbit coupling", "program": "dft", "known_error": "We have no test on such magnets, and in our tests on four magnetic dioxides of actinides HSE06 missed the measured gap by 0.3 eV on average."}, "notes": ["Whether the gap is direct is judged in the zone of the magnetic cell, which is twice as large as the crystal's primitive cell and folds its bands.", "Spin–orbit coupling, which is left out, splits a partly filled f shell, and may change this gap markedly.", "The remaining notes are on the crystal's structure and ground state.", "A partly filled 5f shell has several states in r²SCAN, and a calculation can end in one that is up to 0.1 eV per atom above the lowest, with another gap and another ranking of the magnetic orders.", "The ground state's moments on neptunium are the spins alone, without the orbital moments that spin–orbit coupling brings. The real moments on neptunium, and their order, may be quite different, or they may vanish.", "r²SCAN puts the filled 5f levels of neptunium too high and the empty ones too low, so the real gap may be much wider than r²SCAN's.", "r²SCAN can choose the wrong magnetic order, or give one to a crystal that really has none."], "structure": {"cell": {"a": 6.91, "b": 4.151, "c": 7.377, "beta": 110.55}, "sites": [["Li", "1a", 0, 0, 0], ["Li", "1f", 0, 0.5, 0.5], ["Pb", "1e", 0.5, 0.5, 0], ["Np", "1g", 0.5, 0, 0.5], ["Se", "2m", 0.2443, 0, 0.7198], ["Se", "2n", 0.2452, 0.5, 0.2609]], "relaxed_in": "r²SCAN", "starting_structure": "a calculated one from the Alexandria database"}, "values": {"band_gap_eV": 1.07, "gap_type": "indirect", "least_direct_gap_eV": 1.21, "band_gap_with_spin_orbit_eV": null}, "ground_state": {"method": "r²SCAN", "program": "dft", "energy_above_hull_meV_per_atom": 26, "band_gap_eV": 0.52, "band_gap_with_spin_orbit_eV": 0.47, "magnetic_order": "antiferromagnetic"}, "notes_on_the_results": {"notes": ["HSE06 with spin–orbit coupling isn't set up here for magnets. The change that the coupling makes in r²SCAN would leave a gap of 1.02 eV, but what it does to this partly filled shell there needn't hold in HSE06."]}, "run_times": {"this_property": ["HSE06 single point with band energies (16 atoms, 30 k-points, bands at 11 k-points, spin-polarised): 20 min on 16 vCPUs (Intel Xeon).", "HSE06 single point with band energies (16 atoms, 30 k-points, bands at 11 k-points, spin-polarised): 30 min on 32 vCPUs (Intel Xeon).", "PBEsol+U single point, 2 runs (16 atoms, 8 k-points, spin-polarised): 16 s to 2.5 min each on 4 vCPUs (Intel Xeon).", "PBEsol+U search for the lowest filling of the orbitals (16 atoms, 8 k-points, spin-polarised, light settings): 3.0 min on 4 vCPUs (Intel Xeon).", "Together these used 22 vCPU-hours."]}}